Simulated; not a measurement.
{"formula": "Tc2O5F4", "space_group": "P2_1/c", "property": "orbital make-up of the electronic states", "method": {"name": "r²SCAN+rVV10, with Löwdin's projections of the states", "program": "our DFT code", "known_error": "In our tests on 61 crystals, our DFT code and VASP agreed within 0.05 eV on a centre and 1 point on a share nine times in ten, but another choice of orbitals often changes a share by 10 to 60% of itself, and typically moves a centre by 0.1 eV, or by 0.3 for an early metal's d and 0.7 for a metal's p."}, "notes": ["Our DFT code projects the states on free atoms' orbitals, made orthogonal by Löwdin's method, and our own script averages over energy, so counts and shares are approximate.", "A shell's centre is the mean energy of the middle 80% of its filled states, over all its element's atoms, and its marks are the means around their 10% and 90% points. Its count includes its share of the bonds, so a formally empty shell has one too.", "What a shell has below the lowest energy that is counted, as in the 2s bands of N, O and F, is left out, so its count can be short.", "Energies are from the valence-band top, and states are counted down to −12 eV. A shell may have gaps between its marks, so its centre is a mean and needn't be a level. Weight in a distant band can pull a mark far out, and the centre too.", "The shares of the highest filled and the lowest empty state are means over any states that are degenerate with them. Those within 0.3 eV can differ, since a flatter band nearby can outweigh that state.", "The rest of the states lies in shells that aren't named, such as most elements' outer s, or in no orbital, as between the atoms. Most metals' empty p shells aren't projected on, so their neighbours' counts and shares take in part of that weight.", "The remaining notes are on the crystal's structure and ground state.", "The gap in r²SCAN+rVV10 is typically 20 to 30% too narrow, by our tests."], "values": {"filled_shells": {"Tc 4d": {"electrons_per_atom": 4.1, "centre_eV": -4.71, "lower_mark_eV": -5.9, "upper_mark_eV": -2.9}, "O 2p": {"electrons_per_atom": 4.4, "centre_eV": -2.1, "lower_mark_eV": -4.9, "upper_mark_eV": -0.2}, "F 2p": {"electrons_per_atom": 5.5, "centre_eV": -3.18, "lower_mark_eV": -5.7, "upper_mark_eV": -1.6}}, "shares_within_0.3_eV_of_the_valence_band_top_percent": {"O 2p": 97, "F 2p": 2, "the rest": 1}, "shares_within_0.3_eV_of_the_conduction_band_bottom_percent": {"Tc 4d": 53, "O 2p": 32, "F 2p": 14, "the rest": 2}, "shares_of_the_highest_filled_state_percent": {"O 2p": 98, "F 2p": 1, "the rest": 1}, "shares_of_the_lowest_empty_state_percent": {"Tc 4d": 55, "O 2p": 27, "F 2p": 16, "the rest": 3}}, "structure": {"cell": {"a": 7.974, "b": 14.567, "c": 5.241, "beta": 90.87}, "sites": [["Tc", "4e", 0.1236, 0.1242, 0.1772], ["Tc", "4e", 0.375, 0.643, 0.9845], ["O", "4e", 0.0512, 0.5942, 0.4844], ["O", "4e", 0.1466, 0.0548, 0.4301], ["O", "4e", 0.2892, 0.1072, 0.9905], ["O", "4e", 0.3874, 0.5939, 0.7019], ["O", "4e", 0.3981, 0.5557, 0.1833], ["F", "4e", 0.1113, 0.2454, 0.2759], ["F", "4e", 0.1452, 0.6559, 0.9926], ["F", "4e", 0.3472, 0.7299, 0.3015], ["F", "4e", 0.409, 0.1884, 0.487]], "relaxed_in": "r²SCAN+rVV10", "starting_structure": "a measured one from the Crystallography Open Database"}, "ground_state": {"method": "r²SCAN+rVV10", "program": "our DFT code", "energy_above_hull_meV_per_atom": 6, "magnetic_order": "none"}, "run_times": {"this_property": ["Our DFT code, r²SCAN+rVV10 single point with density of states (44 atoms, 60 k-points, 308-point k-mesh for the density of states): 2.5 min on 16 vCPUs (AMD EPYC)."]}}